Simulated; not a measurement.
{"formula": "ZrPd9Au2", "space_group": "P4/mmm", "property": "Bader charges", "method": {"name": "r²SCAN, with Bader's analysis of the density", "program": "our DFT code", "known_error": "In our tests on over 100 crystals, our DFT code's and VASP's mean charges of an element differed by 0.01 e in the median, and by about 0.3 e at most, in perchlorates, where our DFT code's match a calculation with all the electrons."}, "notes": ["Sites are numbered by element in the order of the structure's list, and are given only where an element's atoms differ by 0.05 e or more.", "A Bader charge is not an oxidation state: in a salt it's usually smaller, and in an alloy it also counts how the atoms share the space.", "Our own script averages the atoms' charges, and gives any maximum of the density on a bond between two like atoms of a non-metal or metalloid to those atoms.", "Electrons between the atoms, as in an electride, count as an atom's unless the density has a maximum there.", "The values leave out spin–orbit coupling."], "structure": {"cell": {"a": 3.979, "c": 11.914}, "sites": [["Zr", "1a", 0, 0, 0], ["Pd", "1c", 0.5, 0.5, 0], ["Pd", "2e", 0, 0.5, 0.5], ["Pd", "2h", 0.5, 0.5, 0.3312], ["Pd", "4i", 0, 0.5, 0.1645], ["Au", "2g", 0, 0, 0.3357]], "relaxed_in": "r²SCAN", "starting_structure": "a calculated one from the Alexandria database"}, "values": {"mean_charges_e": {"Zr": 1.84, "Pd": -0.17, "Au": -0.17}, "charges_of_unlike_sites_e": {"Pd1": -0.5, "Pd2": 0.05, "Pd3": 0.02, "Pd4": -0.28}, "mean_basin_volumes_Å3": {"Zr": 12.1, "Pd": 15.7, "Au": 17.5}}, "ground_state": {"method": "r²SCAN", "program": "our DFT code", "energy_above_hull_meV_per_atom": 15, "magnetic_order": "none"}, "run_times": {"this_property": ["Our DFT code, r²SCAN single point with Bader charges (12 atoms, 486 k-points): 37 s on 4 vCPUs (Intel Xeon)."]}}